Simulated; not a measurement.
{"formula": "Na2Si3O7", "space_group": "P2_1/c", "property": "elastic stiffness", "method": {"name": "r²SCAN, from the stresses under strains of about 1% with the atoms relaxed, at 0 K", "program": "dft", "known_error": "In our tests of r²SCAN on semiconductors and insulators without moments, the bulk modulus was typically 6% from the measured one (167 crystals), and the shear modulus 4%, mostly too high (57)."}, "notes": ["The constants are the independent ones, in Voigt's notation, with x along a and y in the plane of a and b.", "The first three moduli are a polycrystal's, as Hill's means of Reuss's and Voigt's bounds, and they give the sound speeds and the Debye temperature. The hydrostatic bulk modulus is a single crystal's, in the limit of zero pressure. The minimum conductivity is Cahill's estimate of what vibrations alone would carry in the same solid fully disordered, at high temperature, and isn't the crystal's.", "An elastically stable crystal can still have unstable vibrations.", "The remaining notes are on the crystal's structure and ground state.", "The gap in r²SCAN is typically 20 to 30% too narrow, by our tests."], "caution": "The crystal's structure or ground state is in some doubt; see the notes after the results.", "structure": {"cell": {"a": 7.212, "b": 10.582, "c": 9.805, "beta": 120.39}, "sites": [["Na", "4e", 0.2141, 0.198, 0.1194], ["Na", "4e", 0.2497, 0.5632, 0.0726], ["Si", "4e", 0.1638, 0.0675, 0.8145], ["Si", "4e", 0.2793, 0.6047, 0.727], ["Si", "4e", 0.3797, 0.6847, 0.476], ["O", "4e", 0.015, 0.5995, 0.6341], ["O", "4e", 0.1, 0.1057, 0.6415], ["O", "4e", 0.2163, 0.585, 0.3454], ["O", "4e", 0.3274, 0.7053, 0.6177], ["O", "4e", 0.3526, 0.6795, 0.8938], ["O", "4e", 0.3729, 0.1437, 0.953], ["O", "4e", 0.3926, 0.026, 0.2535]], "relaxed_in": "r²SCAN", "starting_structure": "a calculated one from the Materials Project"}, "values": {"bulk_modulus_GPa": 56.7, "shear_modulus_GPa": 30.6, "young_modulus_GPa": 77.8, "poisson_ratio": 0.27, "elastically_stable": true, "elastic_constants_GPa": {"C11": 130, "C12": 25.6, "C13": 42.7, "C22": 90.0, "C23": 35.1, "C33": 91.0, "C44": 26.3, "C55": 38.5, "C66": 24.8, "C15": 1.9, "C25": -2.3, "C35": -5.0, "C46": -4.4}, "density_g_per_cm3": 2.49, "hydrostatic_bulk_modulus_GPa": 55.9, "bulk_modulus_bounds_GPa": [55.9, 57.5], "shear_modulus_bounds_GPa": [29.5, 31.7], "universal_anisotropy_index": 0.41, "bulk_over_shear_modulus": 1.85, "young_moduli_along_x_y_z_GPa": [108, 75.7, 68.0], "linear_compressibilities_along_x_y_z_per_TPa": [4.18, 7.54, 6.18], "longitudinal_sound_speed_km_per_s": 6.25, "transverse_sound_speed_km_per_s": 3.5, "mean_sound_speed_km_per_s": 3.9, "debye_temperature_K": 488, "minimum_lattice_thermal_conductivity_W_per_m_K": 1.3}, "ground_state": {"method": "r²SCAN", "program": "dft", "energy_above_hull_meV_per_atom": 18, "magnetic_order": "none"}, "notes_on_the_results": {"notes": ["The remaining notes are on the crystal's structure and ground state.", "Learned potentials relaxed some other structures of this formula and put them higher, and DFT didn't calculate them, so one may still be lower."]}, "run_times": {"this_property": ["r²SCAN relaxation in a fixed cell for the elastic constants, 9 runs (48 atoms, 36 k-points): from 21 s (3 steps) to 67 s (6 steps) on 16 vCPUs, summing to 6.0 min."]}}